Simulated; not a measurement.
{"formula": "Sn4GeS5", "space_group": "I4", "property": "effective masses", "method": {"name": "r²SCAN without spin–orbit coupling or phonons, as the bare bands' conductivity masses, averaged over each edge's carriers at 300 K", "program": "The DFT code and BoltzTraP2 26.3.1", "known_error": "In our tests against HSE06 with spin–orbit coupling, r²SCAN's mean masses were 8% off for the electrons of 12 semiconductors and 13% off for the holes of nine, which were mostly too light."}, "notes": ["A carrier's mass is the harmonic mean over directions.", "The distance to the next band is the least at one k-point, among the states within 0.1 eV of the edge.", "Spin–orbit coupling on its heavy atoms can change the masses markedly.", "Coordinates of k are in the reciprocal axes of the conventional cell."], "structure": {"cell": {"a": 9.12, "c": 5.817}, "sites": [["Sn", "8c", 0.1066, 0.2988, 0], ["Ge", "2a", 0, 0, 0.4872], ["S", "2a", 0, 0, 0.0646], ["S", "8c", 0.104, 0.2838, 0.5368]], "relaxed_in": "r²SCAN", "starting_structure": "a calculated one from the Alexandria database"}, "values": {"electron_mass_mₑ": 0.32, "electron_masses_by_direction_mₑ": {"in the ab plane": 0.29, "along c": 0.41}, "electron_density_of_states_mass_mₑ": 1.9, "effective_density_of_conduction_states_at_300_K_per_cm3": 6.8e+19, "conduction_bottom_at": "near k = (0.39, 0.02, 0.47)", "distance_to_the_next_conduction_band_eV": 0.4, "hole_mass_mₑ": 0.34, "hole_masses_by_direction_mₑ": {"in the ab plane": 0.29, "along c": 0.55}, "hole_density_of_states_mass_mₑ": 1.2, "effective_density_of_valence_states_at_300_K_per_cm3": 3.5e+19, "valence_top_at": "zone-boundary point k = (0.5, 0, 0.5)", "distance_to_the_next_valence_band_eV": 0.47}, "ground_state": {"method": "r²SCAN", "program": "dft", "energy_above_hull_meV_per_atom": 113, "magnetic_order": "none"}, "notes_on_the_results": {"notes": ["The remaining notes are on the crystal's structure and ground state.", "At its size, the gap in r²SCAN is typically 20 to 40% too narrow, by our tests, and can be under half the real one."]}, "run_times": {"this_property": ["r²SCAN single point with band energies, 2 runs (10 atoms, 96 k-points): 12 s (bands at 2 k-points) and 17 s (bands at 42 k-points) on 4 vCPUs (AMD EPYC).", "r²SCAN single point with band energies, 5 runs (10 atoms, 96 k-points): from 15 s (bands at 263 k-points) to 22 s (bands at 320 k-points) on 16 vCPUs (AMD EPYC), summing to 95 s.", "BoltzTraP2, band interpolation and Boltzmann transport (10 atoms, 5 bands, 783 irreducible k-points): 27 s on 4 vCPUs (AMD EPYC).", "Together these used 29 vCPU-minutes."]}}